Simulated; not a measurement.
{"title": "A matched pair for the selective deposition of Ru: Ru(EtCp)₂, with SiMe₂(tBu)(NMe₂) as the inhibitor, on Ru(0001) and on Si₃N₄", "precursor": "Ru(EtCp)₂ [bis(ethylcyclopentadienyl)ruthenium]", "inhibitor": "SiMe₂(tBu)(NMe₂) [(tert-butyl)(dimethylamino)dimethylsilane]", "series": ["Selective deposition: Ru(EtCp)₂ [bis(ethylcyclopentadienyl)ruthenium], after each inhibitor, on two surfaces. The first is bare Ru(0001), and the second is amorphous Si₃N₄ with 4.3 NH₂ and 4.3 NH per nm²"], "method": "Plane-wave PAW DFT, on periodic slabs. Learned potentials quenched any glass and proposed the poses and paths, and r²SCAN+rVV10 refined the lowest, so it gives the structures, bond lengths and charges. The other functionals' energies are single points on those structures, with hybrids only where the slab has a gap. A lower pose or path may exist, and only a few sorts of first reaction were searched. On a layer those were up to three sorts at what is left of the surface, and one attack on the inhibitor.", "known_errors": "Such calculations failed our test of whether they predict a measured selectivity. A kinetic rule, which we fixed beforehand, turned their energies into a call of growth on one surface, on the other, or with no selectivity. It was right for 22 of 50 published cases (44%), where always saying “no selectivity” is right for 25. Of the 25 selective cases it got 6 and had 3 backwards, and it called 9 of the other 25 selective. Where all the functionals agreed it was right for 19 of 38. On 24 further cases it got 11, as does that same guess. This tests the slabs, the energies and that rule together, and says nothing of any one energy's accuracy. The simpler comparisons of rates that are given here weren't tested themselves, and neither they nor the methods' agreement should be read as a forecast of whether or where a film grows. Each surface is one small, ideal patch, which is taken to stay as it is. A rate is that of the most reactive site that was found, however scarce, so a face with few such sites can seem as reactive as one with many. Steps, grain boundaries, dirt, later reactions, the precursor's decomposition in the gas and the growth of nuclei are left out, so a ratio of first steps' rates isn't a film's selectivity. This method's transition states missed our check against measurements: r²SCAN+rVV10 put 18 of 19, mostly of small molecules on silicon and metals, lower against the gas than experiments do, and was off by 0.38 eV on average (76% of their mean size, or 3.7 decades in a rate at 250 °C), and rev-vdW-DF2 by 0.30 eV (59%). A second check judged r²SCAN+rVV10's mean errors by pass marks that we fixed beforehand. Its measurements are mostly of small molecules, and its desorptions mostly of weakly bound ones, near 200 K. The 55 free-energy barriers to desorption from metals were 22% off, mostly too high, which passes, but is no better than guessing one value for all (rev-vdW-DF2 was 30% off, mostly too low, and misses). Without Au and Ag r²SCAN+rVV10's error is 32%, which would miss. The 31 on bare oxides and graphite were 18% off, which passes (rev-vdW-DF2 was 29% off, and misses). The 20 prefactors of desorption were 1.5 decades off, mostly too high, which only just passes, but is no better than guessing one value for all. The 16 free-energy barriers to a first reaction on metals were 26% off, mostly too low, which misses (rev-vdW-DF2 was 26% off, mostly too low, and misses). The 14 free-energy barriers to a layer's decomposition on metals were 51% off, mostly too high, which misses, and is no better than guessing one value for all (rev-vdW-DF2 was 50% off, and misses). The worst was four times too high, in a perfect layer that left its fragments no free site, and 3 more layers gave no value. The 10 chances that a precursor reacts at a collision were 4.2 decades off, too high in 8, which misses, and is no better than guessing one value for all (rev-vdW-DF2 was 4.0 decades off, too high in 8, and misses). About half of those references are our estimates from the dose that saturates a face, whereas the calculation is for its best site. The 12 chances that H₂ or CH₄ reacts at a collision with a metal were 1.6 decades off, too high in 12, which passes (rev-vdW-DF2 was 1.0 decades off, too high in 10, and passes). The 43 full layers' densities were 27% off, which misses. On metals the outcome was right for 42 of 43 molecules that react on heating, and 18 of 27 that leave whole, which misses. Another 5 of its slowest cases hadn't ended. No rate was checked for a precursor of Mo, Ru or Hf, on a native oxide, or for any precursor on a layer. The Si₃N₄ slab isn't in its lowest form. The values here count from the slab as it was prepared, unless they say otherwise.", "definitions": "Energies are electronic ones, in eV, with no zero-point term. A binding energy, a top and a reaction energy count from the surface and the molecule apart, and are negative where they lie lower. A reaction's top is its highest saddle, or what stands in for one, and its products may lie higher still. Its barrier is that top above the whole molecule's bound state, as it's given. No barrier was searched between that state and the gas or a path's start, so the desorption barrier is taken as the binding's size. A reaction's values are those of the site where its path was followed, and its product may lie lower at another. A table of the fastest reaction's rates takes each method's own fastest at each temperature. But on a layer each reaction's way in from the gas was followed too, and gives the top where it's the harder step. A layer's loss counts from the intact layer, with any co-reactant apart. It's that of one of the better-held molecules, so a weaker one may go sooner, and the last ones later. A method that has no value for it is given r²SCAN+rVV10's in the fates. Those and the uptakes are a freshly dosed layer's, before any co-reactant. A star marks what is bound to the surface, and ·H a molecule or ligand that has taken up a hydrogen.", "rates": {"about": "Rates are by transition-state theory, from each named method's energies on r²SCAN+rVV10's structures, with a value for each temperature. The spread is the range of the methods' logarithms. rev-vdW-DF2 and optB88-vdW are close kin, so their agreement shows little. Gases are ideal, with their translation, rigid rotation, symmetry number and spin. Calculated vibrations are r²SCAN+rVV10's harmonic ones, of the whole molecule and of the surface's light atoms that it engages. A small imaginary one counts as real, and any under 50 cm⁻¹ is raised to that. Estimated vibrations come from a rule of ours, which turns a gas's rigid motions into soft vibrations and is fitted to calculated ones, so their prefactors are only typical ones. On 919 calculated states, most of them outside that fit, it misses the free energy's thermal part by 12% on average (about 13-fold in a rate at 280 °C), and by far more with bulky ligands, so it's shifted to match a like calculated state where there is one. For a bulky precursor that is bonded or reacting on an insulator's layer, that shift instead comes from fits of ours to how tightly its structure is held, made on about 4,000 calculated states. With each face left out in turn, they miss those states' thermal part by 5% on average (about threefold in a rate at 250 °C). They're less sure in the most crowded states, and at a top that is no saddle. On a conductor's layer the same fits are used, and are less sure, since they were made on insulators. They're corrected there by half of their mean miss on the clean face, for that precursor or else for others. Every site is taken to cover 0.2 nm², to match the calculated one, to ignore its neighbours and to trap each molecule that strikes it while it's empty. Desorption follows from that by detailed balance. “At once” marks a constant over kT/h, about 10¹³ s⁻¹, where this theory fails and no spread is given. A reaction's rate is how fast an unreacted site is converted for good, if that were its only reaction. A product can fall back until its by-product leaves, or until a further step uses it up, which is assumed to take a second. Only the time that a site spends unreacted is counted, so a rate can exceed that step's. An H atom that splits off an arriving molecule on a metal is assumed not to return. The rate includes the wait for a molecule, so it can't exceed the collisions, and methods that all reach that limit may still differ on the barrier. Tunnelling, other conformers and a weakly bound molecule's free gliding are left out, so the spread isn't the whole error. These are single steps on an ideal face, and not rates of growth.", "celsius": [150, 250, 350], "pressures_Pa": {"precursor": 10, "inhibitor": 100}}, "surfaces": {"Ru(0001)": {"is": "bare Ru(0001)", "work_function_eV": {"r²SCAN+rVV10": 5.15}}, "Si₃N₄": {"is": "amorphous Si₃N₄ with 4.3 NH₂ and 4.3 NH per nm²", "note": "This is one patch of 1.2 nm² of one glass, whose sites differ from each other and from other patches'. Its top has tetrahedra that share an edge, which may be unusually reactive.", "slab's_band_edges_from_the_vacuum_eV": {"r²SCAN+rVV10": {"highest_filled": -4.53, "lowest_empty": -0.76}, "HSE06-D3(BJ)": {"highest_filled": -5.15, "lowest_empty": -0.75}}}}, "precursor_on_the_clean_surfaces": {"Ru(0001)": {"cell": "1.01 nm², 64 atoms before the gas, 3×3 k-points and 510 eV", "doubts": ["Some of these results are doubtful; see the notes after them."], "whole_molecule": {"held_by": "3 bonds between its Ru and the face's Ru and 5 bonds between its C and the face's Ru", "shortest_distances_Å": {"its Ru to the face's Ru": 2.56, "its C to the face's Ru": 2.14}, "its_most_stretched_bond": "Ru–C, by 114%", "bader_charge_of_the_bound_molecule_e": -0.38, "binding_energy_eV": {"r²SCAN+rVV10": -3.15, "rev-vdW-DF2": -2.7, "optB88-vdW": -2.62, "spread": "0.53 eV (17%)"}, "vibrations": "calculated", "desorption": {"log10_prefactor_per_second_at_250_C": 18.1, "log10_rate_constant_per_second": {"r²SCAN+rVV10": [-20.3, -13.0, -8.0], "rev-vdW-DF2": [-15.0, -8.6, -4.3], "optB88-vdW": [-14.0, -7.9, -3.7], "spread": [6.3, 5.1, 4.3]}}}, "fastest_reaction_by_r²SCAN+rVV10_at_250_C": {"equation": "Ru(EtCp)₂ → C₁₄H₁₇Ru* + H*, by C–H scission", "doubts": ["Its top is the highest structure on the lowest way through all that DFT's search calculated, and may be no true saddle.", "Some of these results are doubtful; see the notes after them."], "sort": "scission of one of its C–H bonds", "lengths_at_its_top_Å": {"C–H, parting": 1.44}, "bader_charge_of_the_gas's_atoms_at_its_end_e": -0.59, "barrier_eV": {"r²SCAN+rVV10": 0.21, "rev-vdW-DF2": 0.18, "optB88-vdW": 0.22, "spread": "0.04 eV (19%)"}, "reaction_energy_eV": {"r²SCAN+rVV10": -3.94, "rev-vdW-DF2": -3.44, "optB88-vdW": -3.31, "spread": "0.63 eV (16%)"}, "vibrations": "calculated", "log10_prefactor_per_second_at_250_C": 13.0, "notes_on_the_results": {"doubts": ["An approximate top stands in for its transition state, so its rate is rough.", "On its path the molecule comes near its periodic image, so the values include that contact."]}}, "log10_rate_of_the_fastest_reaction_per_site_per_second": {"r²SCAN+rVV10": [4.2, 4.1, 4.1], "rev-vdW-DF2": [4.2, 4.1, 4.1], "optB88-vdW": [4.2, 4.1, 4.1], "spread": [0.0, 0.0, 0.0]}, "other_reactions": [{"equation": "Ru(EtCp)₂ → Ru(EtCp)* + EtCp*", "no_result": "DFT followed it, but its top, its product or its rate was unsound, so its values are left out. As calculated it wasn't clearly faster than those that are given, though it might be."}], "notes_on_the_results": {"doubts": ["The bound molecule comes within 2.3 Å of its periodic image, so its energy includes that contact.", "The bound molecule has a bond far longer than in the gas (Ru–C, by 114%), so it's only loosely called whole. Its binding, and the barriers that count from it, are those of a molecule that has already opened or partly come apart."]}}, "Si₃N₄": {"cell": "1.16 nm², 105 atoms before the gas, 1×1 k-points and 510 eV", "doubts": ["Some of these results are doubtful; see the notes after them."], "whole_molecule": {"held_by": "no bond or hydrogen bond, going by distances", "shortest_distances_Å": {"its H to the face's Si": 2.65}, "bader_charge_of_the_bound_molecule_e": -0.01, "binding_energy_eV": {"r²SCAN+rVV10": -0.91, "rev-vdW-DF2": -0.8, "optB88-vdW": -1.08, "HSE06-D3(BJ)": -1.05, "ωB97M-V": -1.04, "spread": "0.28 eV (31%)"}, "vibrations": "calculated", "desorption": {"log10_prefactor_per_second_at_250_C": 17.6, "log10_rate_constant_per_second": {"r²SCAN+rVV10": [8.0, 9.8, 11.0], "rev-vdW-DF2": [9.3, 10.9, 12.0], "optB88-vdW": [6.0, 8.2, 9.7], "HSE06-D3(BJ)": [6.3, 8.5, 9.9], "ωB97M-V": [6.5, 8.6, 10.0], "spread": [3.3, 2.7, 2.3]}}}, "fastest_reaction_by_r²SCAN+rVV10_at_250_C": {"equation": "N–H* + Ru(EtCp)₂ → N–Ru(EtCp)* + EtCpH", "doubts": ["Some of these results are doubtful; see the notes after them."], "sort": "exchange of its EtCp with the face's N–H", "lengths_at_its_top_Å": {"N–H, parting": 1.43, "H–C, forming": 1.29, "Ru–N, forming": 2.11}, "barrier_eV": {"r²SCAN+rVV10": 2.53, "rev-vdW-DF2": 2.42, "optB88-vdW": 2.37, "HSE06-D3(BJ)": 2.73, "ωB97M-V": 3.03, "spread": "0.66 eV (26%)"}, "reaction_energy_with_the_by_product_in_the_gas_eV": {"r²SCAN+rVV10": 1.74, "rev-vdW-DF2": 1.67, "optB88-vdW": 1.47, "HSE06-D3(BJ)": 1.69, "ωB97M-V": 1.82, "spread": "0.35 eV (20%)"}, "desorption_barrier_of_the_by_product_eV": {"r²SCAN+rVV10": 0.66, "rev-vdW-DF2": 0.56, "optB88-vdW": 0.74, "HSE06-D3(BJ)": 0.54, "ωB97M-V": 0.48, "spread": "0.26 eV (39%)"}, "vibrations": "calculated", "log10_prefactor_per_second_at_250_C": 12.3, "notes_on_the_results": {"doubts": ["A stretch of its way has no located saddle, and a higher one may lie there.", "A path with a saddle 0.18 eV lower was passed over, for its poorer product or its other stages."]}}, "log10_rate_of_the_fastest_reaction_per_site_per_second": {"r²SCAN+rVV10": [-20.0, -16.4, -14.0], "rev-vdW-DF2": [-20.1, -16.5, -14.1], "optB88-vdW": [-16.2, -13.4, -11.4], "HSE06-D3(BJ)": [-20.8, -17.1, -14.5], "ωB97M-V": [-24.4, -20.1, -17.0], "spread": [8.2, 6.7, 5.6]}, "notes_on_the_results": {"doubts": ["The bound molecule comes within 2.7 Å of its periodic image, so its energy includes that contact."]}}}, "inhibitor_on_the_clean_surfaces": {"Ru(0001)": {"cell": "1.01 nm², 64 atoms before the gas, 3×3 k-points and 510 eV", "whole_molecule": {"held_by": "1 bond between its N and the face's Ru", "shortest_distances_Å": {"its N to the face's Ru": 2.41}, "its_most_stretched_bond": "Si–N, by 5%", "bader_charge_of_the_bound_molecule_e": 0.03, "binding_energy_eV": {"r²SCAN+rVV10": -1.36, "rev-vdW-DF2": -0.98, "optB88-vdW": -1.03, "spread": "0.38 eV (28%)"}, "vibrations": "calculated", "desorption": {"log10_prefactor_per_second_at_250_C": 19.8, "log10_rate_constant_per_second": {"r²SCAN+rVV10": [3.9, 7.0, 9.0], "rev-vdW-DF2": [8.5, 10.7, 12.2], "optB88-vdW": [7.9, 10.2, 11.7], "spread": [4.6, 3.7, 3.2]}}}, "fastest_reaction_by_r²SCAN+rVV10_at_250_C": {"equation": "SiMe₂(tBu)(NMe₂) → C₈H₂₀NSi* + H*, by C–H scission", "doubts": ["Some of these results are doubtful; see the notes after them."], "sort": "scission of one of its C–H bonds", "lengths_at_its_top_Å": {"C–H, parting": 1.43}, "bader_charge_of_the_gas's_atoms_at_its_end_e": -0.6, "barrier_eV": {"r²SCAN+rVV10": 0.33, "rev-vdW-DF2": 0.36, "optB88-vdW": 0.47, "spread": "0.14 eV (42%)"}, "top_eV": {"r²SCAN+rVV10": -1.03, "rev-vdW-DF2": -0.62, "optB88-vdW": -0.57, "spread": "0.46 eV (45%)"}, "reaction_energy_eV": {"r²SCAN+rVV10": -2.22, "rev-vdW-DF2": -1.76, "optB88-vdW": -1.65, "spread": "0.57 eV (26%)"}, "vibrations": "calculated", "log10_prefactor_per_second_at_250_C": 12.6, "notes_on_the_results": {"doubts": ["Its reaction energy is that of a lower form of the product, to which no way was calculated."]}}, "log10_rate_of_the_fastest_reaction_per_site_per_second": {"r²SCAN+rVV10": [5.3, 5.3, 5.2], "rev-vdW-DF2": [5.3, 4.6, 3.6], "optB88-vdW": [5.2, 4.1, 3.2], "spread": [0.1, 1.2, 2.0]}, "other_reactions": [{"equation": "SiMe₂(tBu)(NMe₂) → SiMe₂(tBu)* + NMe₂*", "doubts": ["Some of these results are doubtful; see the notes after them."], "r²SCAN+rVV10": {"reaction_energy_eV": -2.34}, "notes_on_the_results": {"doubts": ["On its path the molecule comes near its periodic image, so the values include that contact.", "A path with a saddle 1.21 eV lower was passed over, for its poorer product or its other stages.", "Its reaction energy is that of a lower form of the product, to which no way was calculated."]}}]}, "Si₃N₄": {"cell": "1.16 nm², 105 atoms before the gas, 1×1 k-points and 510 eV", "whole_molecule": {"held_by": "1 hydrogen bond between its N and the face's H", "shortest_distances_Å": {"its N to the face's H": 2.18}, "bader_charge_of_the_bound_molecule_e": 0.01, "binding_energy_eV": {"r²SCAN+rVV10": -0.72, "rev-vdW-DF2": -0.63, "optB88-vdW": -0.86, "HSE06-D3(BJ)": -0.77, "ωB97M-V": -0.8, "spread": "0.23 eV (32%)"}, "vibrations": "calculated", "desorption": {"log10_prefactor_per_second_at_250_C": 18.4, "log10_rate_constant_per_second": {"r²SCAN+rVV10": [11.2, 12.6, "at once"], "rev-vdW-DF2": [12.3, "at once", "at once"], "optB88-vdW": [9.5, 11.2, 12.4], "HSE06-D3(BJ)": [10.6, 12.1, 13.1], "ωB97M-V": [10.2, 11.8, 12.9], "spread": [2.8, null, null]}}}, "fastest_reaction_by_r²SCAN+rVV10_at_250_C": {"equation": "N–H* + SiMe₂(tBu)(NMe₂) → N–SiMe₂(tBu)* + HNMe₂", "sort": "exchange of its NMe₂ with the face's N–H", "lengths_at_its_top_Å": {"N–H, parting": 1.63, "H–N, forming": 1.08, "Si–N, forming": 2.31}, "barrier_eV": {"r²SCAN+rVV10": 1.59, "rev-vdW-DF2": 1.53, "optB88-vdW": 1.57, "HSE06-D3(BJ)": 1.58, "ωB97M-V": 1.64, "spread": "0.11 eV (7%)"}, "top_eV": {"r²SCAN+rVV10": 0.87, "rev-vdW-DF2": 0.9, "optB88-vdW": 0.71, "HSE06-D3(BJ)": 0.8, "ωB97M-V": 0.84, "spread": "0.19 eV (22%)"}, "reaction_energy_with_the_by_product_in_the_gas_eV": {"r²SCAN+rVV10": -0.58, "rev-vdW-DF2": -0.49, "optB88-vdW": -0.63, "HSE06-D3(BJ)": -0.73, "ωB97M-V": -0.63, "spread": "0.24 eV (41%)"}, "desorption_barrier_of_the_by_product_eV": {"r²SCAN+rVV10": 0.35, "rev-vdW-DF2": 0.29, "optB88-vdW": 0.43, "HSE06-D3(BJ)": 0.37, "ωB97M-V": 0.4, "spread": "0.14 eV (40%)"}, "vibrations": "calculated", "log10_prefactor_per_second_at_250_C": 11.1}, "log10_rate_of_the_fastest_reaction_per_site_per_second": {"r²SCAN+rVV10": [-13.6, -11.4, -9.9], "rev-vdW-DF2": [-14.0, -11.7, -10.2], "optB88-vdW": [-11.7, -9.9, -8.7], "HSE06-D3(BJ)": [-12.8, -10.8, -9.5], "ωB97M-V": [-13.2, -11.1, -9.7], "spread": [2.3, 1.8, 1.5]}}}, "inhibitor_layers": {"Ru(0001)": {"form": "a layer of SiC₈H₂₀N from SiMe₂(tBu)(NMe₂), held by C–Ru and N–Ru bonds (SiMe₂(tBu)(NMe₂) → SiC₈H₂₀N* + ½ H₂)", "molecules_in_the_cell": 3, "molecules_per_nm2": 1.9, "height_Å": 6.8, "bonds_to_the_face": {"C–Ru": {"for_each_molecule": 2.0, "mean_Å": 2.25}, "N–Ru": {"for_each_molecule": 1.0, "mean_Å": 2.37}}, "share_of_the_face_hidden_from_above": 0.89, "widest_opening_from_above_Å": 1.7, "widest_opening_with_one_missing_Å": 6.9, "energy_of_adding_the_first_eV": {"r²SCAN+rVV10": -1.62, "rev-vdW-DF2": -1.28, "optB88-vdW": -1.25, "spread": "0.37 eV (23%)"}, "loss_by_heat": {"equation": "C₈H₂₀NSi* → CH₂* + C₇H₁₈NSi*", "doubts": ["Only the scission of one of each molecule's Si–C bonds was searched. Its other bonds may part far sooner.", "Some of these results are doubtful; see the notes after them."], "top_eV": {"r²SCAN+rVV10": 0.5, "rev-vdW-DF2": 0.49, "optB88-vdW": 0.53, "spread": "0.04 eV (8%)"}, "reaction_energy_eV": {"r²SCAN+rVV10": 0.22, "rev-vdW-DF2": 0.26, "optB88-vdW": 0.34, "spread": "0.12 eV (55%)"}, "vibrations": "calculated and estimated", "log10_rate_of_crossing_its_top_per_molecule_per_second": {"r²SCAN+rVV10": [7.0, 8.2, 8.9], "rev-vdW-DF2": [7.2, 8.3, 9.0], "optB88-vdW": [6.6, 7.8, 8.7], "spread": [0.6, 0.5, 0.3]}, "notes_on_the_results": {"doubts": ["By r²SCAN+rVV10 at 250 °C its product mostly falls back, so its rate of crossing is an upper limit on its decomposing by this path.", "In C₈H₂₀NSi* → CH₂* + C₇H₁₈NSi* nothing was followed to the gas. Its products lie where the path ended, which may be far above their lowest places. So the molecule may decompose nearly as fast as it crosses that top."]}}}, "Si₃N₄": {"no_layer": "No layer was built, since by r²SCAN+rVV10 the whole molecule leaves within a second even at 100 °C, and no reaction that was found would leave a lasting product within an hour at 1 kPa and up to 400 °C."}}, "precursor_on_a_full_layer": {"Ru(0001)": {"note": "These take the layer as given, though r²SCAN+rVV10 doesn't show it to stay at 150 or 250 or 350 °C.", "cell": "1.57 nm², with 190 atoms in the slab and its layer, 2×2 k-points and a cutoff of 510 eV", "not_searched": ["The clean face's reaction Ru(EtCp)₂ → Ru(EtCp)* + EtCp* wasn't searched here."], "whole_molecule": {"held_by": "no bond or hydrogen bond, going by distances", "shortest_distances_Å": {"its H to an inhibitor's H": 2.04}, "height_of_its_Ru_above_the_undisturbed_layer's_highest_heavy_atom_Å": 1.0, "bader_charge_of_the_bound_molecule_e": 0.0, "binding_energy_eV": {"r²SCAN+rVV10": -0.86, "rev-vdW-DF2": -0.75, "optB88-vdW": -1.06, "spread": "0.31 eV (36%)"}, "vibrations": "estimated", "desorption": {"log10_prefactor_per_second_at_250_C": 18.2, "log10_rate_constant_per_second": {"r²SCAN+rVV10": [9.3, 11.1, 12.2], "rev-vdW-DF2": [10.6, 12.1, 13.1], "optB88-vdW": [7.0, 9.2, 10.6], "spread": [3.6, 2.9, 2.5]}}}, "fastest_reaction_by_r²SCAN+rVV10_at_250_C": {"equation": "Ru(EtCp)₂ → C₁₄H₁₇Ru* + H*, by C–H scission", "doubts": ["Some of these results are doubtful; see the notes after them."], "sort": "scission of one of its C–H bonds", "lengths_at_its_top_Å": {"C–H, parting": 1.5}, "barrier_eV": {"r²SCAN+rVV10": 1.96, "rev-vdW-DF2": 2.24, "optB88-vdW": 2.24, "spread": "0.28 eV (14%)"}, "reaction_energy_eV": {"r²SCAN+rVV10": 0.35, "rev-vdW-DF2": 0.8, "optB88-vdW": 0.48, "spread": "0.45 eV (129%)"}, "vibrations": "estimated", "log10_prefactor_per_second_at_250_C": 12.0, "notes_on_the_results": {"doubts": ["By r²SCAN+rVV10 at 250 °C its H could return within a second, so its rate holds only if that H is carried off.", "Its saddle wasn't followed down to the reactants and the products.", "The search moved inhibitors by up to 3.2 Å across the face, and the energies include that. No barrier to those moves was calculated, so the layer may block more than this shows."]}}, "log10_rate_of_the_fastest_reaction_per_site_per_second": {"r²SCAN+rVV10": [-14.2, -12.0, -10.4], "rev-vdW-DF2": [-18.8, -15.7, -13.5], "optB88-vdW": [-15.2, -12.8, -11.1], "spread": [4.6, 3.7, 3.1]}}}, "precursor_on_a_layer_with_one_molecule_missing": {"Ru(0001)": {"note": "These take the layer as given, though r²SCAN+rVV10 doesn't show it to stay at 150 or 250 or 350 °C.", "cell": "1.57 nm², with 160 atoms in the slab and its layer, 2×2 k-points and a cutoff of 510 eV", "doubts": ["Some of these results are doubtful; see the notes after them."], "not_searched": ["No further reaction was searched, since in the learned potential the precursor reacts freely with the face itself."], "whole_molecule": {"held_by": "bonding of its Ru to the face's Ru and bonding of its C to the face's Ru", "shortest_distances_Å": {"its C to the face's Ru": 2.14, "its Ru to the face's Ru": 2.46}, "height_of_its_Ru_above_the_undisturbed_layer's_highest_heavy_atom_Å": -3.6, "bader_charge_of_the_bound_molecule_e": -0.57, "binding_energy_eV": {"r²SCAN+rVV10": -1.77, "rev-vdW-DF2": -1.4, "optB88-vdW": -1.52, "spread": "0.37 eV (21%)"}, "vibrations": "estimated", "desorption": {"log10_prefactor_per_second_at_250_C": 19.6, "log10_rate_constant_per_second": {"r²SCAN+rVV10": [-1.3, 2.7, 5.4], "rev-vdW-DF2": [3.1, 6.3, 8.4], "optB88-vdW": [1.7, 5.1, 7.4], "spread": [4.4, 3.6, 3.0]}}}, "fastest_reaction_by_r²SCAN+rVV10_at_250_C": {"equation": "Ru(EtCp)₂ → C₁₄H₁₇Ru* + H*, by C–H scission", "doubts": ["Some of these results are doubtful; see the notes after them."], "sort": "scission of one of its C–H bonds", "lengths_at_its_top_Å": {"C–H, parting": 1.56}, "barrier_eV": {"r²SCAN+rVV10": 0.35, "rev-vdW-DF2": 0.38, "optB88-vdW": 0.38, "spread": "0.03 eV (9%)"}, "top_eV": {"r²SCAN+rVV10": -1.42, "rev-vdW-DF2": -1.02, "optB88-vdW": -1.14, "spread": "0.40 eV (28%)"}, "reaction_energy_eV": {"r²SCAN+rVV10": -2.19, "rev-vdW-DF2": -1.75, "optB88-vdW": -1.9, "spread": "0.44 eV (20%)"}, "vibrations": "estimated", "log10_prefactor_per_second_at_250_C": 12.5, "notes_on_the_results": {"doubts": ["Its saddle wasn't followed down to the reactants and the products.", "The search moved inhibitors by up to 2.3 Å across the face, and the energies include that. No barrier to those moves was calculated, so the layer may block more than this shows."]}}, "log10_rate_of_the_fastest_reaction_per_site_per_second": {"r²SCAN+rVV10": [4.2, 4.1, 4.1], "rev-vdW-DF2": [4.2, 4.1, 4.1], "optB88-vdW": [4.2, 4.1, 4.1], "spread": [0.0, 0.0, 0.0]}, "notes_on_the_results": {"doubts": ["The search moved inhibitors by up to 2.4 Å across the face, and the energies include that. No barrier to those moves was calculated, so the layer may block more than this shows."]}}}, "comparison": {"about": "These are calculated steps on ideal slabs, and no forecast of whether or where a film grows, even where the methods agree. A rule that we built on such steps called 22 of 50 published cases of selective deposition rightly (44%), where always saying “no selectivity” gets 25. What follows comes from the same states as the rates above. The precursor's uptake is how often an empty site gains it for at least a second. Where the bound molecule stays that long, every collision is assumed to count, less any that a calculated saddle before that state turns back. Otherwise it's the collisions times the chance of its likeliest reaction that leaves its central atom there. It has a range where a product can fall back or carry that atom off, or where the whole molecule, if it ignored its neighbours, would fill most sites but leaves within a second, as the further step that uses that state up takes a second or no time. Where r²SCAN+rVV10 has a by-product leave within that second, its calculated exit is the further step, and gives no range. By our own criterion the inhibitor stays where a lone molecule takes the layer's form within 100 s at 100 Pa, and then can't return to the gas within a second. A form that loses an H to a metal, or an acidic one to a bare metallic nitride's N or a metal's adsorbed O (whose hop to the metal is assumed), stays instead unless it's over 0.2 eV uphill in free energy, with that H adsorbed or gone as H₂ at 0.1 Pa, and always where we lack the H's energy. The layer is then taken to be complete, unless heat removes one of its molecules, or takes one over the top of a scission on a metal (other than a β hydrogen's), within a second, which may only thin it, and the precursor then has no rate. Nor has it where a form that wouldn't last crosses such a top, or loses one of two fragments other than H, sooner than it returns to the gas. Otherwise, where no form stays the surface is taken to be clean, though a few molecules may still break there, and where only another form does, whose layer wasn't calculated, the precursor has no rate. A layer is full by our own cut-off on what a further molecule gains, and a missing molecule's site is as it was before the inhibitor came. Further bonds, cross-links and reactions of a molecule's leftover ligands are left out, and only a few sorts of loss were searched. A form that has given off a by-product is assumed not to return, though on a hydroxylated oxide it might, by taking a neighbouring OH's proton.", "the_inhibitor's_fate": {"Ru(0001)": {"note": "These leave out a possible way of decomposing, which wasn't searched.", "r²SCAN+rVV10": ["thins or decomposes", "thins or decomposes", "thins or decomposes"], "rev-vdW-DF2": ["thins or decomposes", "thins or decomposes", "thins or decomposes"], "optB88-vdW": ["thins or decomposes", "thins or decomposes", "thins or decomposes"]}, "Si₃N₄": {"r²SCAN+rVV10": ["reacts too slowly to stay", "reacts too slowly to stay", "reacts too slowly to stay"], "rev-vdW-DF2": ["reacts too slowly to stay", "reacts too slowly to stay", "reacts too slowly to stay"], "optB88-vdW": ["reacts too slowly to stay", "reacts too slowly to stay", "reacts too slowly to stay"], "HSE06-D3(BJ)": ["reacts too slowly to stay", "reacts too slowly to stay", "reacts too slowly to stay"], "ωB97M-V": ["reacts too slowly to stay", "reacts too slowly to stay", "reacts too slowly to stay"]}}, "log10_of_the_precursor's_uptake_on_Ru(0001)_over_that_on_Si₃N₄": {"without the inhibitor": {"r²SCAN+rVV10": [24.2, 20.6, 18.1], "rev-vdW-DF2": [24.3, 20.7, 18.2], "optB88-vdW": [20.4, 17.5, 15.5], "spread": [3.9, 3.2, 2.7]}}, "at_250_C": {"the inhibitor": "By r²SCAN+rVV10, on Ru(0001) the inhibitor thins or decomposes, and on Si₃N₄ it reacts too slowly to stay. On Ru(0001) heat breaks up a better-held molecule of the layer in very roughly 10^-8 s (C₈H₂₀NSi* → CH₂* + C₇H₁₈NSi*, +0.2 eV), though its fragments may rejoin. What that leaves can differ from the calculated gap.", "without the inhibitor": "By r²SCAN+rVV10, on Ru(0001) the precursor binds by 3.2 eV and stays, and is assumed to be taken up at every collision, which is an upper limit, as any barrier on its way in is left out. On Ru(0001) its bound state already has a bond far longer than in the gas, and so is partly reacted. On Si₃N₄ the precursor is taken up by reacting (N–H* + Ru(EtCp)₂ → N–Ru(EtCp)* + EtCpH), at under 10^-10 s⁻¹. On Si₃N₄ part of that reaction's way has no calculated top, so the rate may be too high. On Si₃N₄ that reaction may have an easier way than the one that is given, so the rate may be too low. Its calculated uptake is at least tenfold faster on Ru(0001) by all 3 methods."}}}